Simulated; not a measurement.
{"formula": "Ca3PtN", "space_group": "Pnma", "property": "orbital make-up of the electronic states", "method": {"name": "r²SCAN, with Löwdin's projections of the states", "program": "our DFT code", "known_error": "In our tests on 61 crystals, our DFT code and VASP agreed within 0.05 eV on a centre and 1 point on a share nine times in ten, but another choice of orbitals often changes a share by 10 to 60% of itself, and typically moves a centre by 0.1 eV, or by 0.3 for an early metal's d and 0.7 for a metal's p."}, "notes": ["Our DFT code projects the states on free atoms' orbitals, made orthogonal by Löwdin's method, and our own script averages over energy, so counts and shares are approximate.", "A shell's centre is the mean energy of the middle 80% of its filled states, over all its element's atoms, and its marks are the means around their 10% and 90% points. Its count includes its share of the bonds, so a formally empty shell has one too.", "What a shell has below the lowest energy that is counted, as in the 2s bands of N, O and F, is left out, so its count can be short.", "Energies are from the Fermi level, and states are counted down to −12 eV. A shell may have gaps between its marks, so its centre is a mean and needn't be a level. Weight in a distant band can pull a mark far out, and the centre too.", "Densities of states are of both spins, and are converged to about 5%, except beside narrow peaks and in dips. Those at the Fermi level are averaged over about 0.1 eV, so beside a steep edge they take in its tail.", "The empty d shell of Ca is projected on for the shares, and not for the counts.", "The d shell of Ca is wide enough to take in part of the neighbours' states, so its weight at the Fermi level can be too high.", "These states are calculated without spin–orbit coupling, which would split Pt 5d."], "caution": "Some of these results are doubtful; see the notes after them.", "values": {"filled_shells": {"Pt 5d": {"electrons_per_atom": 9.6, "centre_eV": -2.8, "lower_mark_eV": -3.1, "upper_mark_eV": -2.4}, "N 2p": {"electrons_per_atom": 4.9, "centre_eV": -2.01, "lower_mark_eV": -3.0, "upper_mark_eV": -1.4}}, "states_at_the_fermi_level_per_eV_per_atom": 0.52, "mean_states_per_eV_per_atom_in_ranges_from_the_fermi_level": {"−1.5 to 0 eV": 0.24, "−0.3 to 0 eV": 0.38, "0 to 0.3 eV": 0.56, "0 to 1.5 eV": 0.56}, "shares_at_the_fermi_level_percent": {"Ca 3d": 47, "N 2p": 10, "Pt 5d": 2, "the rest": 41}, "states_at_the_fermi_level_per_eV_per_atom_of_its_element": {"Ca 3d": 0.41, "Pt 5d": 0.065, "N 2p": 0.26}}, "structure": {"cell": {"a": 6.735, "b": 9.48, "c": 6.648}, "sites": [["Ca", "4c", 0.0133, 0.25, 0.0654], ["Ca", "8d", 0.2095, 0.0341, 0.7095], ["Pt", "4c", 0.4628, 0.25, 0.9909], ["N", "4a", 0, 0, 0]], "relaxed_in": "r²SCAN", "starting_structure": "a calculated one from the Alexandria database"}, "ground_state": {"method": "r²SCAN", "program": "our DFT code", "energy_above_hull_meV_per_atom": 37, "magnetic_order": "none"}, "notes_on_the_results": {"notes": ["Within 1.5 eV of the Fermi level the density of states, per eV and atom and averaged over about 0.1 eV, is highest (1.10) at the lower end of that range. Within 1.5 eV of the Fermi level it is lowest (0.011) at −1.15 eV.", "The rest of the states lies in shells that aren't named, such as most elements' outer s, or in no orbital, as between the atoms. At the Fermi level it is so large that the named shells are a poor description. Most metals' empty p shells aren't projected on, so their neighbours' counts and shares take in part of that weight."]}, "run_times": {"this_property": ["Our DFT code, r²SCAN single point with density of states, 2 runs (20 atoms, 144 k-points, 700-point k-mesh for the density of states): 60 to 64 s each on 16 vCPUs (AMD EPYC).", "Of these, the runs added for the analysis of the shells (methods run: r²SCAN) used 16 vCPU-minutes.", "Of these, the runs added for the analysis of the Fermi level (methods run: r²SCAN) used 17 vCPU-minutes.", "A calculation may also rest on runs that weren't added for it."]}}